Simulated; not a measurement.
{"material": "amorphous SiO₂/largely crystalline HfO₂ with an oxide layer of 75% Ag and 25% Ti", "family": "dipole layers between amorphous silica and largely crystalline hafnia", "design": {"dopant": "Ag", "codopant": "Ti", "share": 25}, "added_cations_1e14_per_cm2": {"Ag": 5.44, "Ti": 1.81}, "method": "Learned potentials made this structure. NEP89 quenched the two films, and PET-MAD relaxed them, and then, with every mass set to 25 u, melted the middle of the stack at 5000 K, held it at 3200 K for 4.5 ps, cooled it to 1400 K in 9 ps and then to 100 K, and relaxed it. r²SCAN at 500 eV (PAW, Γ point, dipole correction) then relaxed it for up to 12 steps, towards 0.12 eV/Å. Atoms tagged 0 stayed where the potentials put them, and those tagged 2 moved as one body. The undoped stacks' and crystalline oxides' values were calculated beforehand in the DFT code, with the same PAW files. A threshold shift is the vacuum step of a blank, which is the same stack with a layer of HfO₂, less this stack's.", "check_against_measurements": "This method missed its check: for six elements, differences between mean shifts were 0.32 V off, where 0.25 was allowed and predicting no change gives 0.44. That supports a large change's direction, and not its size. The other quantities are unchecked. No measured shift was compared for Ag. Measured with Ti alone, in other stacks: about +0.25 V for 1 nm of its oxide (Maeng et al., Applied Physics Letters 96, 082905, 2010).", "limits": "There is no silicon channel, gate metal or fixed charge, and the layer was put at the interface by hand. The potentials have no explicit long-range electrostatics. PET-MAD's energies favour large dipoles more than r²SCAN's do, so it probably exaggerates differences between layers. The slab's free faces can set its gap. The melt's height is fixed by an assumed volume for each oxide, which the added thickness mostly repeats.", "note": "This is one small glass. Its step scatters from glass to glass by 0.6 to 1.2 V, depending on the layer, so only the mean of many is a prediction. A state's shares are as the DFT code divides it among the atoms, and another division would give other shares.", "zero_of_the_shifts": "The blank only adds HfO₂ to HfO₂, which should shift nothing, yet its vacuum step lies 0.26 ± 0.05 V from that of the stack with no layer, for an unknown cause. So the zero of these shifts is unsure by about that much, and those from the blank were mostly more negative than the measured ones.", "threshold_shift_of_all_cells_V": {"mean": -0.882, "standard_error": 0.079, "cells": 122, "mean_from_the_stack_with_no_layer": -0.603}, "r2SCAN": {"vacuum_step_hafnia_less_silica_eV": -1.037, "slab_gap_eV": 1.129, "highest_filled_state_shares": {"O": 0.33, "Si": 0.01, "Hf": 0.02, "Ag": 0.64, "Ti": 0.0}, "lowest_empty_state_shares": {"O": 0.3, "Si": 0.01, "Hf": 0.01, "Ag": 0.64, "Ti": 0.03}, "threshold_shift_V": 0.03, "largest_force_left_eV_per_angstrom": 0.055, "dopants": {"Ag": {"effective_coordination_number": 2.45, "oxygen_bond_angstrom": 2.239, "share_of_its_oxygens_on_Si": 0.33, "share_of_its_oxygens_on_Hf": 0.58}, "Ti": {"effective_coordination_number": 4.29, "oxygen_bond_angstrom": 1.844, "share_of_its_oxygens_on_Si": 0.44, "share_of_its_oxygens_on_Hf": 0.44}}, "Si_O_Si_bridges": 45, "oxygens_on_one_Si": 6, "O_O_bonds": 0}, "structure_from_the_learned_potentials": {"cell_angstrom": [10.5, 10.5, 29.0], "elements": "O Si O Si O O O O O O Si O Si O O O O Si O Si O O O Si O O Si O O O O Si Si Si O O Si O Si O O O O O O O Si Si Si O Si O Si Si O Si O O O O Si O Si Si O O O O O O Si O O Hf O O Hf Hf Hf Hf O Hf O O Hf O Hf Hf Hf Hf O Hf O O O Hf O O Hf Hf O O O O O O O O O O O Hf Hf O O O O O Hf O Hf Hf O Hf Hf O O O Hf O O O O O O O Hf O O O O O O O Ag Ag Ag Ag Ag O O Ti O O O Ti Ag O O", "tags": "011100111010010010100100011001100000111000110001110100000111101111111011211212222112122221111221122112222122121211212221211211122221121111121211111111111111111", "positions_angstrom": [[3.092, 1.121, 7.802], [1.276, 9.389, 10.538], [5.459, 5.677, 9.806], [5.125, 1.898, 11.393], [2.183, 6.984, 6.011], [3.866, 6.94, 8.052], [1.576, 2.261, 9.708], [0.244, 8.254, 10.079], [3.932, 9.707, 13.695], [9.058, 6.115, 8.72], [4.032, 9.519, 12.114], [5.565, 9.463, 7.644], [1.804, 0.98, 8.768], [10.212, 6.037, 10.95], [3.583, 2.873, 5.988], [0.832, 9.074, 6.649], [9.02, 2.184, 10.808], [8.568, 6.41, 7.21], [2.157, 10.027, 9.359], [7.041, 9.083, 8.205], [3.903, 4.361, 8.285], [10.045, 8.302, 12.562], [1.005, 6.893, 8.323], [4.42, 4.039, 6.771], [9.868, 6.897, 6.32], [5.133, 8.371, 11.643], [9.002, 9.419, 13.104], [9.535, 0.22, 5.641], [8.294, 2.97, 8.271], [0.96, 1.966, 12.177], [4.739, 0.333, 11.406], [8.001, 0.454, 6.174], [0.483, 0.132, 6.376], [3.167, 1.306, 6.197], [6.786, 10.088, 5.436], [8.024, 4.979, 6.587], [2.53, 5.545, 11.94], [7.382, 7.008, 10.999], [6.696, 5.563, 10.82], [7.524, 7.674, 7.452], [7.779, 2.079, 5.995], [0.487, 0.898, 7.823], [6.992, 9.171, 9.806], [9.5, 5.896, 13.538], [7.997, 10.326, 7.703], [5.934, 3.531, 6.978], [3.774, 6.914, 6.407], [7.823, 2.867, 9.877], [2.031, 2.742, 11.178], [2.476, 9.165, 11.635], [7.532, 3.424, 6.919], [3.69, 5.123, 12.979], [3.947, 5.738, 9.158], [5.308, 9.598, 6.047], [4.627, 8.132, 5.695], [0.841, 7.464, 6.799], [4.285, 0.281, 5.629], [3.65, 2.602, 11.167], [6.35, 2.185, 10.287], [0.141, 0.039, 10.74], [10.1, 1.242, 11.614], [4.343, 5.45, 5.943], [10.367, 6.776, 9.512], [6.714, 8.464, 11.235], [7.734, 4.405, 10.376], [1.524, 6.582, 12.666], [1.66, 4.238, 11.557], [3.002, 6.034, 10.437], [9.361, 0.526, 12.871], [1.712, 0.873, 5.564], [10.394, 6.687, 12.47], [6.352, 5.178, 12.35], [3.646, 3.021, 21.557], [6.437, 8.116, 18.203], [6.045, 4.566, 15.023], [8.846, 8.268, 23.512], [1.138, 8.204, 18.266], [10.143, 3.016, 23.14], [2.232, 8.269, 22.039], [4.895, 3.017, 23.141], [6.366, 10.017, 21.749], [6.485, 1.299, 18.225], [5.028, 1.23, 19.659], [8.895, 6.516, 21.554], [9.133, 9.948, 19.468], [8.846, 1.27, 23.511], [10.143, 6.516, 23.139], [10.144, 10.016, 23.141], [7.48, 1.267, 22.036], [1.194, 4.824, 18.344], [4.938, 8.31, 19.596], [3.898, 2.989, 19.426], [5.142, 10.092, 17.726], [8.895, 10.016, 21.554], [3.597, 8.27, 23.515], [6.423, 4.741, 18.296], [9.947, 9.404, 17.484], [3.596, 4.774, 23.516], [2.23, 4.77, 22.04], [3.854, 6.535, 19.414], [2.443, 6.562, 17.935], [0.787, 4.767, 23.562], [3.596, 1.27, 23.514], [8.846, 4.768, 23.512], [1.118, 6.519, 21.751], [2.207, 9.989, 17.966], [8.897, 3.017, 21.553], [6.04, 8.266, 23.56], [10.481, 6.469, 17.88], [6.368, 3.016, 21.751], [2.537, 3.167, 17.918], [4.894, 10.016, 23.141], [1.317, 1.502, 17.907], [7.725, 8.141, 19.874], [6.039, 1.267, 23.562], [7.726, 6.387, 17.938], [1.117, 3.017, 21.752], [1.118, 10.019, 21.752], [7.481, 4.767, 22.036], [1.132, 1.275, 15.982], [2.23, 1.268, 22.04], [9.096, 6.47, 19.433], [5.574, 2.538, 12.825], [7.48, 8.268, 22.037], [3.775, 10.049, 19.353], [2.483, 4.804, 19.913], [7.768, 1.316, 19.886], [3.646, 10.018, 21.556], [4.894, 6.516, 23.14], [6.367, 6.516, 21.749], [3.646, 6.52, 21.556], [10.295, 8.26, 19.762], [10.264, 4.757, 19.779], [0.788, 8.267, 23.564], [7.588, 9.966, 18.201], [2.51, 1.318, 19.812], [9.154, 2.995, 19.386], [5.001, 4.752, 19.722], [7.726, 4.749, 19.903], [0.788, 1.266, 23.564], [2.455, 8.262, 19.884], [6.039, 4.766, 23.562], [7.114, 8.405, 16.243], [10.244, 1.133, 19.235], [7.057, 2.771, 15.362], [8.639, 3.947, 13.035], [9.657, 1.728, 15.287], [8.033, 6.629, 15.096], [2.391, 0.228, 14.738], [7.61, 0.904, 16.173], [5.242, 6.443, 17.872], [8.403, 9.701, 16.36], [7.542, 9.204, 12.419], [5.294, 3.001, 17.849], [0.023, 3.204, 17.816], [5.273, 4.29, 13.459], [4.876, 9.787, 15.616], [9.062, 9.331, 14.697], [7.755, 3.071, 17.956]]}, "structure_after_r2SCAN": {"cell_angstrom": [10.5, 10.5, 29.0], "elements": "O Si O Si O O O O O O Si O Si O O O O Si O Si O O O Si O O Si O O O O Si Si Si O O Si O Si O O O O O O O Si Si Si O Si O Si Si O Si O O O O Si O Si Si O O O O O O Si O O Hf O O Hf Hf Hf Hf O Hf O O Hf O Hf Hf Hf Hf O Hf O O O Hf O O Hf Hf O O O O O O O O O O O Hf Hf O O O O O Hf O Hf Hf O Hf Hf O O O Hf O O O O O O O Hf O O O O O O O Ag Ag Ag Ag Ag O O Ti O O O Ti Ag O O", "tags": "011100111010010010100100011001100000111000110001110100000111101111111011211212222112122221111221122112222122121211212221211211122221121111121211111111111111111", "positions_angstrom": [[3.092, 1.121, 7.802], [1.21, 9.365, 10.475], [5.418, 5.639, 9.891], [5.064, 1.832, 11.278], [2.183, 6.984, 6.011], [3.866, 6.94, 8.052], [1.549, 2.261, 9.693], [0.12, 8.289, 10.002], [3.863, 9.827, 13.518], [9.058, 6.115, 8.72], [3.964, 9.496, 11.968], [5.565, 9.463, 7.644], [1.804, 0.98, 8.768], [10.239, 6.032, 10.936], [3.583, 2.873, 5.988], [0.832, 9.074, 6.649], [8.975, 2.125, 10.787], [8.568, 6.41, 7.21], [2.124, 10.008, 9.321], [7.041, 9.083, 8.205], [3.903, 4.361, 8.285], [10.003, 8.242, 12.52], [1.005, 6.893, 8.323], [4.42, 4.039, 6.771], [9.868, 6.897, 6.32], [5.079, 8.336, 11.59], [8.945, 9.351, 13.052], [9.535, 0.22, 5.641], [8.294, 2.97, 8.271], [0.922, 1.945, 12.167], [4.64, 0.28, 11.182], [8.001, 0.454, 6.174], [0.483, 0.132, 6.376], [3.167, 1.306, 6.197], [6.786, 10.088, 5.436], [8.024, 4.979, 6.587], [2.502, 5.524, 11.909], [7.329, 6.938, 11.09], [6.672, 5.485, 10.891], [7.524, 7.674, 7.452], [7.779, 2.079, 5.995], [0.487, 0.898, 7.823], [6.987, 9.093, 9.796], [9.561, 5.816, 13.564], [7.997, 10.326, 7.703], [5.934, 3.531, 6.978], [3.774, 6.914, 6.407], [7.809, 2.845, 9.871], [1.984, 2.728, 11.169], [2.413, 9.069, 11.546], [7.532, 3.424, 6.919], [3.677, 5.065, 12.924], [3.947, 5.738, 9.158], [5.308, 9.598, 6.047], [4.627, 8.132, 5.695], [0.841, 7.464, 6.799], [4.285, 0.281, 5.629], [3.606, 2.597, 11.135], [6.311, 2.17, 10.223], [0.127, 0.044, 10.714], [10.058, 1.218, 11.61], [4.343, 5.45, 5.943], [10.353, 6.771, 9.5], [6.668, 8.406, 11.222], [7.706, 4.378, 10.361], [1.526, 6.563, 12.672], [1.622, 4.223, 11.544], [2.957, 6.024, 10.407], [9.344, 0.45, 12.855], [1.712, 0.873, 5.564], [10.391, 6.635, 12.475], [6.38, 5.012, 12.424], [3.247, 2.427, 21.348], [6.04, 7.576, 17.985], [5.8, 4.143, 15.08], [8.448, 7.674, 23.302], [0.759, 7.615, 18.07], [9.744, 2.422, 22.93], [1.833, 7.675, 21.829], [4.496, 2.423, 22.932], [5.968, 9.423, 21.54], [6.11, 0.733, 18.044], [4.617, 0.636, 19.438], [8.497, 5.922, 21.344], [8.778, 9.351, 19.285], [8.447, 0.676, 23.302], [9.744, 5.922, 22.93], [9.746, 9.422, 22.931], [7.081, 0.673, 21.826], [0.808, 4.229, 18.131], [4.563, 7.719, 19.417], [3.499, 2.403, 19.212], [4.792, 9.425, 17.557], [8.496, 9.422, 21.345], [3.198, 7.676, 23.305], [6.026, 4.167, 18.023], [9.578, 8.832, 17.34], [3.198, 4.18, 23.306], [1.832, 4.176, 21.83], [3.478, 5.947, 19.208], [2.053, 5.964, 17.745], [0.389, 4.173, 23.352], [3.198, 0.676, 23.305], [8.448, 4.175, 23.303], [0.719, 5.925, 21.541], [1.831, 9.396, 17.766], [8.498, 2.423, 21.344], [5.641, 7.672, 23.35], [10.078, 5.889, 17.625], [5.97, 2.422, 21.541], [2.129, 2.56, 17.711], [4.496, 9.422, 22.931], [0.915, 0.886, 17.727], [7.335, 7.532, 19.642], [5.64, 0.673, 23.353], [7.381, 5.792, 17.656], [0.719, 2.423, 21.543], [0.719, 9.425, 21.542], [7.082, 4.173, 21.827], [0.666, 0.696, 15.811], [1.831, 0.674, 21.83], [8.698, 5.883, 19.223], [5.499, 2.383, 12.752], [7.081, 7.674, 21.827], [3.388, 9.445, 19.166], [2.096, 4.201, 19.698], [7.373, 0.771, 19.695], [3.247, 9.424, 21.346], [4.495, 5.922, 22.93], [5.968, 5.923, 21.54], [3.248, 5.926, 21.346], [9.922, 7.642, 19.574], [9.884, 4.188, 19.56], [0.39, 7.673, 23.354], [7.227, 9.424, 18.052], [2.111, 0.723, 19.609], [8.749, 2.426, 19.188], [4.612, 4.169, 19.47], [7.326, 4.187, 19.666], [0.39, 0.672, 23.354], [2.072, 7.672, 19.677], [5.64, 4.172, 23.352], [6.841, 7.902, 16.048], [9.846, 0.562, 19.053], [6.579, 2.19, 15.181], [8.336, 3.998, 13.682], [9.275, 1.638, 15.251], [8.516, 6.13, 15.57], [2.108, 0.01, 14.523], [7.054, 0.36, 16.04], [4.869, 5.9, 17.666], [8.015, 9.233, 16.212], [7.485, 9.206, 12.36], [4.894, 2.413, 17.633], [-0.392, 2.623, 17.601], [5.176, 4.117, 13.42], [4.539, 9.501, 15.463], [8.895, 9.178, 14.627], [7.369, 2.493, 17.745]]}, "run_times": ["melt and quench of 2 cells with the learned potential PET-MAD, 64 runs (159 atoms): 2,038 to 5,096 s each on 4 vCPUs (AMD EPYC, Intel Xeon).", "r²SCAN relaxation, 122 runs (159 atoms): 91 to 1,051 s each on 16 vCPUs (AMD EPYC, Intel Xeon).", "HSE06 single point, 4 runs (159 atoms): 439 to 852 s each on 16 vCPUs (AMD EPYC, Intel Xeon)."]}